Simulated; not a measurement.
{"formula": "Tl2RuBr6", "space_group": "P4/mnc", "property": "magnetic ground state among collinear orders", "method": {"name": "r²SCAN+rVV10", "program": "dft", "known_error": "On insulators without a U in our tests, it told rightly whether a magnet has a net moment or is an antiferromagnet in 124 of 135, missed measured ordered moments by 0.4 μB on average, and gave an order to 9 of 22 that really have none. Its competing phases and elements may have used any of our builds. Put on one zero, their energies agreed within 0.13 meV per atom in nine of ten, but about one magnetic run in fifty ended in another state."}, "notes": ["The moments are spins alone, and a site's is that within a sphere whose radius is about 0.4 of its atom's shortest bond. That holds only a third to three quarters of a 4d or 5d ion's spin.", "A label such as Br2 counts that element's sites, in the structure's order.", "The values with spin–orbit coupling rest on a further run, with no atom moved and the spins started along c. All the others leave it out.", "Without a U, the gap in r²SCAN+rVV10 of a compound with moments on an open d shell can be several times too narrow.", "The magnetic orders were compared without spin–orbit coupling, which is strong on Ru, and can change which is lowest."], "caution": "Some of these results are doubtful; see the notes after them.", "structure": {"cell": {"a": 6.996, "c": 10.7}, "sites": [["Tl", "4d", 0, 0.5, 0.25], ["Ru", "2a", 0, 0, 0], ["Br", "4e", 0, 0, 0.234], ["Br", "8h", 0.2082, 0.286, 0]], "relaxed_in": "r²SCAN+rVV10", "starting_structure": "a calculated one from the Alexandria database"}, "values": {"magnetic_order": "antiferromagnetic", "kind_of_order_is_decided_in_this_method": true, "net_moment_μB_per_formula_unit": 0.0, "site_moments_μB": {"Ru": [1.33, -1.33], "Br2": [0.04, -0.04]}, "with_spin_orbit": {"sizes_of_spin_moments_μB": {"Ru": 1.31}}, "without_it_on_the_same_k_points": {"sizes_of_spin_moments_μB": {"Ru": 1.33}}, "list_of_orders": [{"order": "the ground state's order (spins opposed in all of the Ru–Ru pairs at 7.00 Å, all at 7.02 Å and half at 7.26 Å)", "energy_meV_per_magnetic_atom": -15.9}, {"order": "spins opposed in none of the Ru–Ru pairs at 7.00 Å, all at 7.02 Å and none at 7.26 Å", "energy_meV_per_magnetic_atom": -3.2}, {"order": "spins opposed in all of the Ru–Ru pairs at 7.00 Å, none at 7.02 Å and half at 7.26 Å", "energy_meV_per_magnetic_atom": -3.0}, {"order": "spins opposed in none of the Ru–Ru pairs at 7.00 Å, all at 7.02 Å and all at 7.26 Å", "energy_meV_per_magnetic_atom": -1.7}, {"order": "parallel spins", "energy_meV_per_magnetic_atom": 0}]}, "ground_state": {"method": "r²SCAN+rVV10", "program": "dft", "energy_above_hull_meV_per_atom": 0}, "notes_on_the_results": {"notes": ["By their coarse meshes of k-points, the list's energies can be several meV off.", "The crystal's relaxation moved far from the starting structure.", "The crystal's relaxation began in space group P2_1/c with 18 atoms in the primitive cell, and ended within 0.03 Å of the higher symmetry of space group P4/mnc.", "Spins are opposed in all of the Ru–Ru pairs at 7.00 Å and in half at 7.29 Å. The spins form alternating (110) layers, 4.9 Å apart. With its spins parallel, the net moment is 2.00 μB per formula unit, which counts the spin outside the spheres too.", "This is the lowest state found from 14 collinear starts. The list's distances and energies, per Ru, are from rougher runs with fewer k-points, on the structure to which parallel spins first relaxed. With the two compared states relaxed and with the full k-points, this state lies 10.3 meV per Ru below parallel spins. The list leaves out further states, from −0.4 up. In the list, the state at 0 is a metal.", "Parallel spins gain 9.9 meV per Ru by a distortion that changes the crystal's symmetry, to which an opposed order led, and the comparison allows for that.", "In its magnetic order, a distortion strains the crystal by up to 0.5% and shifts atoms by up to 0.01 Å, which is averaged out in the structure that is given.", "The ground state's band edges weren't searched for again with spin–orbit coupling, so its gap with that may be too wide."]}}